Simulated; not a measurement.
{"formula": "MgRhF6", "space_group": "R-3", "property": "dielectric response", "method": {"name": "PBEsol+U (U = 3.5 eV on Rh) perturbation theory, at 0 K, in its magnetic order", "program": "dft", "known_error": "In our tests of PBEsol on magnetic insulators, nearly all with a U, the electronic permittivity was typically 17% above the measured one (17 crystals, whose mean errors ran from 5 to 40%), and the static one typically 15% off, mostly too high, and at worst by about 43% (19, many measured at room temperature), but no tested crystal had a moment on a 4d or 5d metal."}, "notes": ["The indices and the reflectance, at normal incidence, hold well below the gap and above the vibrations, and the polarisability is by Clausius and Mossotti's relation. A single permittivity is a mean over directions, and the single index and the reflectance follow from the mean electronic permittivity. The principal indices are listed lowest first, and the birefringence is their spread.", "Tensors have x along a and y in the plane of a and b, and a Born tensor is that of the atom at its site's listed position, with a row for each direction of the field.", "The listed frequencies are harmonic, at Γ and transverse, with each degenerate set given once. Stability away from Γ wasn't calculated.", "The remaining notes are on the crystal's structure and ground state.", "r²SCAN can choose the wrong magnetic order, or give one to a crystal that really has none."], "caution": "Some of these results are doubtful; see the notes after them.", "values": {"static_permittivity": 5.55, "electronic_permittivity": 2.91, "ionic_permittivity": 2.64, "refractive_index": 1.71, "principal_refractive_indices": [1.691, 1.691, 1.739], "birefringence": 0.048, "reflectance_below_the_gap": 0.068, "electronic_polarisability_Å3_per_formula_unit": 9.28, "static_permittivity_tensor": [[5.38, 0, 0], [0, 5.38, 0], [0, 0, 5.9]], "electronic_permittivity_tensor": [[2.86, 0, 0], [0, 2.86, 0], [0, 0, 3.02]], "born_charges_e": [{"site": "Mg", "mean": 2.57, "tensor": [[2.48, -0.59, 0], [0.59, 2.48, 0], [0, 0, 2.76]]}, {"site": "Rh", "mean": 3.42, "tensor": [[3.42, 0.11, 0], [-0.11, 3.42, 0], [0, 0, 3.42]]}, {"site": "F", "mean": -1.0, "tensor": [[-1.0, -0.4, 0.49], [-0.56, -0.97, 0.49], [0.56, 0.45, -1.03]]}], "infrared_active_frequencies_cm-1": [193, 240, 260, 268, 372, 378, 581, 581], "permittivity_that_each_adds": [0.33, 0.37, 0.08, 0.44, 0.24, 0.39, 0.52, 0.27], "other_optical_frequencies_cm-1": [121, 195, 247, 263, 430, 622], "highest_polar_longitudinal_frequency_cm-1": 670}, "structure": {"cell": {"a": 4.996, "c": 13.551}, "sites": [["Mg", "3a", 0, 0, 0], ["Rh", "3b", 0, 0, 0.5], ["F", "18f", 0.0089, 0.3707, 0.2491]], "relaxed_in": "r²SCAN", "starting_structure": "a calculated one from the Materials Project"}, "ground_state": {"method": "r²SCAN", "program": "dft", "energy_above_hull_meV_per_atom": 0, "magnetic_order": "ferromagnetic", "kind_of_order_is_decided_in_this_method": false}, "notes_on_the_results": {"notes": ["Perturbation theory here doesn't take r²SCAN with spin, so the crystal was relaxed again in PBEsol+U, with a U of 3.5 eV on Rh. These results are for that crystal, and the structure that is given is the one from which it began. The new cell is 2.3% larger, and its gap on the k-mesh is 0.99 eV.", "Of the 2.64 that the ions add to the mean permittivity, 0.52 comes from the vibration at 581 cm⁻¹ (kinetic energy 74% F and 26% Rh), 0.44 from that at 268 cm⁻¹ (43% F, 40% Mg and 17% Rh) and 0.39 from that at 378 cm⁻¹ (45% Mg, 42% F and 13% Rh). The lowest vibration that adds 0.1 or more is at 193 cm⁻¹ (94% F), and adds 0.33. The polar vibrations' mean frequency, weighted by what each adds and taken over inverse squares, is 300 cm⁻¹.", "The lowest optical vibration's kinetic energy is 100% F, and the highest one's 100% F.", "With so narrow a gap the electronic permittivity can be far off.", "The structure's symmetry forbids piezoelectricity.", "The remaining notes are on the crystal's structure and ground state.", "The magnetic order is undecided, since the lowest states are too close to rank with confidence.", "The gap depends on the order: in r²SCAN and on the same k-points, another state, with opposed spins and no net moment, has a gap that is 0.11 eV wider.", "Without a U, the gap in r²SCAN of a compound with moments on an open d shell can be several times too narrow.", "The ground state leaves out spin–orbit coupling, which is strong on Rh, and can change or remove the moments, and with them the order and any gap."]}, "run_times": {"this_property": ["PBEsol+U single point, 5 runs (8 atoms, spin-polarised): from 3 s (4×4×4 k-mesh, light settings) to 13 s (432 k-points) on 4 vCPUs, summing to 28 s.", "PBEsol+U search for the lowest filling of the orbitals, 2 runs (8 atoms, 3×3×3 k-mesh, spin-polarised, light settings): 2 to 9 s each on 4 vCPUs (Intel Xeon).", "PBEsol+U relaxation (8 atoms, 98 k-points, spin-polarised, 6 steps): 15 s on 4 vCPUs (AMD EPYC).", "PBEsol+U single point with band energies (8 atoms, 432 k-points, bands at 247 k-points, spin-polarised): 11 s on 16 vCPUs (Intel Xeon).", "PBEsol+U single point with band energies (8 atoms, 432 k-points, bands at 40 k-points, spin-polarised): 11 s on 4 vCPUs (AMD EPYC).", "PBEsol+U DFPT Γ-point phonons, permittivity and Born charges with their ground state (8 atoms, 6×6×6 k-mesh, 6×6×6 k-mesh for the field's response in a reduced basis, spin-polarised): 1.8 min on 16 vCPUs (AMD EPYC).", "Together these used 36 vCPU-minutes."]}}